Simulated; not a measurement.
{"formula": "WNi9Ga2", "space_group": "P4/mmm", "property": "relaxed structure and formation energy", "method": {"name": "r²SCAN", "program": "dft", "known_error": "On alloys and other crystals with few anions or none in our tests, it missed measured formation enthalpies by 0.05 eV per atom and volumes by 1.5% on average. Its competing phases and elements may have used any of our builds. Put on one zero, their energies agreed within 0.13 meV per atom in nine of ten, but about one magnetic run in fifty ended in another state."}, "notes": ["A learned potential took the relaxation's first steps, and DFT finished it. No distortion of lower symmetry was looked for, except any that an order of spins or orbitals brings, so the crystal may be unstable against one.", "The values with spin–orbit coupling rest on a further run, with no atom moved. All the others leave it out.", "The hull is built from a list of measured and predicted phases of these elements, in the same method. Most of those were relaxed by a learned potential and then loosely by DFT, which in a few left the potential's cell as it was.", "In our tests the cohesive energies of 22 transition metals missed by 0.4 eV per atom on average, and a compound carries its elements' errors in proportion.", "The states at the Fermi level are averaged over about 0.1 eV.", "A label such as Ni1 counts that element's sites, in the structure's order.", "The formation energy is relative to bcc W, ferromagnetic fcc Ni and α-Ga.", "Our list of phases has no other structure of this formula, so none was compared."], "structure": {"cell": {"a": 3.567, "c": 10.59}, "sites": [["W", "1a", 0, 0, 0], ["Ni", "1c", 0.5, 0.5, 0], ["Ni", "2e", 0, 0.5, 0.5], ["Ni", "2h", 0.5, 0.5, 0.3336], ["Ni", "4i", 0, 0.5, 0.166], ["Ga", "2g", 0, 0, 0.3391]], "relaxed_in": "r²SCAN", "before_relaxation": {"source": "a calculated one, made by putting other elements into a structure from the Materials Project or the Crystallography Open Database and relaxing it with the learned potential PET-OMat", "space_group": "P4/mmm", "cell": {"a": 3.605, "c": 10.695}, "sites": [["W", "1a", 0, 0, 0], ["Ni", "1c", 0.5, 0.5, 0], ["Ni", "2e", 0, 0.5, 0.5], ["Ni", "2h", 0.5, 0.5, 0.333], ["Ni", "4i", 0, 0.5, 0.1656], ["Ga", "2g", 0, 0, 0.3394]]}}, "values": {"formation_energy_eV_per_atom": -0.222, "energy_above_hull_meV_per_atom": 0, "cohesive_energy_eV_per_atom": 4.85, "band_gap_eV": 0.0, "states_at_fermi_level_per_eV_per_atom": 0.26, "unenhanced_sommerfeld_coefficient_mJ_per_K2_per_mol_of_atoms": 0.61, "density_g_per_cm3": 10.49, "volume_Å3_per_atom": 11.23, "magnetic_order": "none", "formation_energy_with_spin_orbit_eV_per_atom": -0.22, "band_gap_with_spin_orbit_eV": 0.0, "states_at_fermi_level_with_spin_orbit_per_eV_per_atom": 0.27, "dimensions_of_bonding": 3, "is_polar": false, "nearest_neighbours_Å": {"Ni–Ga": 2.47, "Ni–Ni": 2.5, "W–Ni": 2.5}, "neighbours": {"W": "12 Ni (8 at 2.50 and 4 at 2.52 Å) [cuboctahedron]", "Ni1": "8 Ni at 2.50 Å and 4 W at 2.52 Å [cuboctahedron]", "Ni2": "4 Ga at 2.47 Å and 8 Ni (4 at 2.51 and 4 at 2.52 Å) [cuboctahedron]", "Ni3": "8 Ni (4 at 2.51 and 4 at 2.52 Å) and 4 Ga at 2.52 Å [cuboctahedron]", "Ni4": "2 W at 2.50 Å, 8 Ni (2 at 2.50 and 6 at 2.52 Å) and 2 Ga at 2.56 Å [cuboctahedron]", "Ga": "12 Ni (4 at 2.47, 4 at 2.52 and 4 at 2.56 Å) [cuboctahedron]"}, "shortest_distances_of_other_pairs_Å": {"Ga–Ga": 3.41, "W–W": 3.57, "W–Ga": 3.59}, "lowest_mixture_of_other_formulas": [{"formula": "WNi12Ga3", "space_group": "P4/mmm", "share_of_atoms": 0.889, "formation_energy_eV_per_atom": -0.236, "structure_is_from": "Alexandria"}, {"formula": "WNi3", "space_group": "Pmmn", "share_of_atoms": 0.111, "formation_energy_eV_per_atom": -0.068, "structure_is_by_analogy": true}], "energy_above_that_mixture_meV_per_atom": -4}, "notes_on_the_results": {"notes": ["The relaxed crystal is itself among the listed phases, one from Alexandria.", "No lower state came from starting with parallel or opposed spins."]}, "run_times": {"relaxation_and_ground_state": ["The learned potential PET-OMat, first guess at the structure, which DFT may not use (12 atoms): 10 s on 4 vCPUs (AMD EPYC).", "r²SCAN single point, 11 runs: from 10 s (12 atoms, 100 k-points, spin-polarised) to 85 s (24 atoms, 128 k-points, spin-polarised, light settings) on 4 vCPUs, summing to 5.4 min.", "r²SCAN relaxation (12 atoms, 288 k-points, 5 steps): 29 s on 4 vCPUs (Intel Xeon Platinum 8488C).", "r²SCAN single point with band energies (12 atoms, 324 k-points, bands at 164 k-points): 24 s on 4 vCPUs (AMD EPYC 9R45).", "r²SCAN single point with density of states (12 atoms, 128 k-points, 1,024-point k-mesh for the density of states): 23 s on 4 vCPUs (Intel Xeon 6975P-C).", "r²SCAN+SOC single point with density of states (12 atoms, 128 k-points, 1,024-point k-mesh for the density of states): 64 s on 16 vCPUs (Intel Xeon).", "Together these used 44 vCPU-minutes."]}}